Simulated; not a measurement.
{"formula": "Ni2PdF8", "space_group": "C2/m", "property": "magnetic ground state among collinear orders", "method": {"name": "r²SCAN+U (U = 2.4 eV on Ni)", "program": "dft", "known_error": "On oxides and halides with a U in our tests, it told rightly whether a magnet has a net moment or is an antiferromagnet in 158 of 184, missed measured ordered moments by 0.3 μB on average, and gave an order to 10 of 11 that really have none. Its competing phases and elements may have used one too. Put on one zero, their energies agreed within 0.13 meV per atom in nine of ten, but about one magnetic run in fifty ended in another state."}, "notes": ["The moments are spins alone, and a site's is that within a sphere whose radius is about 0.4 of its atom's shortest bond.", "In our tests on five chlorides and bromides, the gap in r²SCAN with a U was up to 1.5 eV too narrow. We have tested no fluoride, whose gap may be several eV too narrow."], "caution": "Some of these results are doubtful; see the notes after them.", "structure": {"cell": {"a": 9.162, "b": 6.687, "c": 4.16, "beta": 91.95}, "sites": [["Ni", "4i", 0.3825, 0, 0.2304], ["Pd", "2a", 0, 0, 0], ["F", "4i", 0.1711, 0, 0.2784], ["F", "4i", 0.402, 0, 0.7376], ["F", "8j", 0.1042, 0.2025, 0.7701]], "relaxed_in": "r²SCAN+U (U = 2.4 eV on Ni)", "starting_structure": "a calculated one from the Alexandria database"}, "values": {"magnetic_order": "antiferromagnetic", "kind_of_order_is_decided_in_this_method": true, "net_moment_μB_per_formula_unit": 0.0, "site_moments_μB": {"Ni": [1.72, -1.72]}, "list_of_orders": [{"order": "spins opposed in all of the Ni–Ni pairs at 2.93 Å, none at 3.06 Å, all at 4.16 Å and half at 4.52 Å", "energy_meV_per_magnetic_atom": -15.3}, {"order": "the ground state's order (spins opposed in all of the Ni–Ni pairs at 2.93 Å, none at 3.06 Å, all at 4.16 Å and all at 4.52 Å)", "energy_meV_per_magnetic_atom": -15.3}, {"order": "spins opposed in all of the Ni–Ni pairs at 2.93 Å, none at 3.06 Å, all at 4.16 Å and none at 4.52 Å", "energy_meV_per_magnetic_atom": -14.4}, {"order": "spins opposed in none of the Ni–Ni pairs at 2.93 Å, all at 3.06 Å, all at 4.16 Å and half at 4.52 Å", "energy_meV_per_magnetic_atom": -14.4}, {"order": "parallel spins", "energy_meV_per_magnetic_atom": 0}]}, "ground_state": {"method": "r²SCAN+U", "program": "dft", "energy_above_hull_meV_per_atom": 69}, "notes_on_the_results": {"notes": ["By their coarse meshes of k-points, the list's energies can be several meV off.", "Spins are opposed in all of the Ni–Ni pairs at 2.93 Å and in none at 3.06 Å. The spins form (001) layers 1.9 to 2.2 Å apart, two up and two down. The pairs that F bridges at over 140° are Ni–F–Ni at 4.16 Å (170°), all opposed.", "This is the lowest state found from 13 collinear starts. The list's distances and energies, per Ni, are from rougher runs with fewer k-points, on the structure relaxed from parallel spins. With the full k-points, and relaxed only where that promised a gain, this state lies 15.3 meV per Ni below parallel spins. Relaxing this order promised next to no gain, so its structure is the one to which the parallel start relaxed. The list leaves out further states, from −14.3 up."]}}